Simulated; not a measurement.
{"formula": "CoPd2Cu", "space_group": "R-3m", "property": "orbital make-up of the electronic states", "method": {"name": "r²SCAN, with Löwdin's projections of the states", "program": "our DFT code", "known_error": "In our tests on 61 crystals, our DFT code and VASP agreed within 0.05 eV on a centre and 1 point on a share nine times in ten, but another choice of orbitals often changes a share by 10 to 60% of itself, and typically moves a centre by 0.1 eV, or by 0.3 for an early metal's d and 0.7 for a metal's p."}, "notes": ["Our DFT code projects the states on free atoms' orbitals, made orthogonal by Löwdin's method, and our own script averages over energy, so counts and shares are approximate.", "A shell's centre is the mean energy of the middle 80% of its filled states, over all its element's atoms, and its marks are the means around their 10% and 90% points. Its count includes its share of the bonds, so a formally empty shell has one too.", "Energies are from the Fermi level, and states are counted down to −12 eV. A shell may have gaps between its marks, so its centre is a mean and needn't be a level. Weight in a distant band can pull a mark far out, and the centre too.", "Densities of states are of both spins, and are converged to about 5%, except beside narrow peaks and in dips. Those at the Fermi level are averaged over about 0.1 eV, so beside a steep edge they take in its tail.", "The rest of the states lies in shells that aren't named, such as most elements' outer s, or in no orbital, as between the atoms. Most metals' empty p shells aren't projected on, so their neighbours' counts and shares take in part of that weight.", "The remaining notes are on the crystal's structure and ground state.", "r²SCAN puts the magnetic metals Cr, Fe and Co too low in energy beside many of their compounds, so one that has been made can seem unstable, most of all where that element is among its competing phases.", "r²SCAN can give a metal moments that are too large, or that the real one lacks, and can choose the wrong order."], "values": {"filled_shells": {"Co 3d": {"electrons_per_atom": 7.6, "centre_eV": -2.82, "lower_mark_eV": -4.9, "upper_mark_eV": -0.7}, "Pd 4d": {"electrons_per_atom": 9.3, "centre_eV": -3.18, "lower_mark_eV": -5.3, "upper_mark_eV": -1.0}, "Cu 3d": {"electrons_per_atom": 9.8, "centre_eV": -2.46, "lower_mark_eV": -4.0, "upper_mark_eV": -1.3}}, "states_at_the_fermi_level_per_eV_per_atom": 0.85, "mean_states_per_eV_per_atom_in_ranges_from_the_fermi_level": {"−1.5 to 0 eV": 1.21, "−0.3 to 0 eV": 0.76, "0 to 0.3 eV": 0.85, "0 to 1.5 eV": 0.63}, "shares_at_the_fermi_level_percent": {"Co 3d": 45, "Pd 4d": 36, "Cu 3d": 4, "the rest": 15}, "states_at_the_fermi_level_per_eV_per_atom_of_its_element": {"Co 3d": 1.55, "Pd 4d": 0.62, "Cu 3d": 0.12}}, "structure": {"cell": {"a": 2.689, "c": 25.488}, "sites": [["Co", "3a", 0, 0, 0], ["Pd", "6c", 0, 0, 0.2506], ["Cu", "3b", 0, 0, 0.5]], "relaxed_in": "r²SCAN", "starting_structure": "a calculated one from the Alexandria database"}, "ground_state": {"method": "r²SCAN", "program": "our DFT code", "energy_above_hull_meV_per_atom": 90, "magnetic_order": "ferromagnetic"}, "notes_on_the_results": {"notes": ["Within 1.5 eV of the Fermi level the density of states, per eV and atom and averaged over about 0.1 eV, is highest (2.21) at the lower end of that range. Within 1.5 eV of the Fermi level it is lowest (0.31) at the upper end of that range.", "The remaining notes are on the crystal's structure and ground state.", "Another structure of this formula, one built by analogy with a form of MnPd₂Cu, in space group Fm-3m, lies 73 meV per atom below the crystal."]}, "run_times": {"this_property": ["Our DFT code, r²SCAN single point with density of states (4 atoms, 15×15×15 k-mesh, 28×28×28 k-mesh for the density of states, spin-polarised): 87 s on 16 vCPUs (Intel Xeon)."]}}